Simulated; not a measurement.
{"formula": "La2MgAg3Zn4", "space_group": "P-4m2", "property": "plasma frequency and Fermi velocity", "method": {"name": "r²SCAN", "program": "The DFT code and BoltzTraP2 26.3.1", "known_error": "In our tests on 28 metals, its plasma frequencies missed the measured ones by 13% in the median and were mostly too high, most of all in the magnets Fe and FeSn, at 1.7 and 2.6 times the measured."}, "notes": ["BoltzTraP2 interpolated the bands from 624 irreducible k-points. The sums over the Fermi surface are at 300 K, without spin–orbit coupling. The plasma frequency is Drude's, unscreened. All electrons are taken to have one mean free path λ, which isn't calculated. Correlations that make electrons heavier are left out."], "values": {"plasma_frequency_eV": 5.04, "rms_fermi_velocity_1e5_m_per_s": 5.69, "resistivity_times_mean_free_path_1e-16_ohm_m2": 11.6, "lowest_plasma_frequency_eV": 4.33, "highest_plasma_frequency_eV": 5.36, "resistivity_times_mean_free_path_along_best_axis_1e-16_ohm_m2": 10.1, "resistivity_times_mean_free_path_along_worst_axis_1e-16_ohm_m2": 16.2}, "structure": {"cell": {"a": 4.25, "c": 11.809}, "sites": [["La", "2g", 0, 0.5, 0.2593], ["Mg", "1a", 0, 0, 0], ["Ag", "1b", 0.5, 0.5, 0], ["Ag", "2g", 0, 0.5, 0.6327], ["Zn", "1c", 0.5, 0.5, 0.5], ["Zn", "1d", 0, 0, 0.5], ["Zn", "2g", 0, 0.5, 0.855]], "relaxed_in": "r²SCAN", "starting_structure": "a calculated one from the Alexandria database"}, "ground_state": {"method": "r²SCAN", "program": "dft", "energy_above_hull_meV_per_atom": 73, "magnetic_order": "none"}, "notes_on_the_results": {"notes": ["The plasma frequency is 5.36 eV in the ab plane and 4.33 along c, with a root mean square of 5.04. On their own k-mesh, these sums have 0.64 states per eV and atom at the Fermi level.", "The resistivity times λ is 10.1 × 10⁻¹⁶ Ω m² in the ab plane and 16.2 along c, with a harmonic mean of 11.6."]}, "run_times": {"this_property": ["r²SCAN single point with band energies (10 atoms, 200 k-points, bands at 50 k-points): 22 s on 4 vCPUs (AMD EPYC).", "r²SCAN single point with band energies, 6 runs (10 atoms, 200 k-points): from 14 s (bands at 105 k-points) to 40 s (bands at 624 k-points) on 16 vCPUs (AMD EPYC), summing to 2.9 min.", "BoltzTraP2, band interpolation and Boltzmann transport, 4 runs (10 atoms, 9 bands): from 7 s (105 irreducible k-points) to 12 s (624 irreducible k-points) on 4 vCPUs (AMD EPYC), summing to 37 s.", "Together these used 50 vCPU-minutes."]}}